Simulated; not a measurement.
{"formula": "Sc5GeSb2", "space_group": "Pnma", "property": "electric field gradients and quadrupole couplings", "method": {"name": "r²SCAN", "program": "dft", "known_error": "In our tests on 74 crystals, none a known magnet or with a U, 83 quadrupole couplings lay typically 10% from the measured ones, but small ones can be far off, and in four salts with nearly degenerate d orbitals Fe's Mössbauer splittings were mostly 1.6 to 3 times too large."}, "notes": ["The gradients are for atoms at rest. Vzz is the tensor's principal value of largest size. A coupling is the size of eQVzz/h, for the isotope's tabulated quadrupole moment Q (Stone, IAEA, INDC(NDS)-0833, 2021). A site's number counts its element's sites in the structure's order.", "Spin–orbit coupling is left out, which can move the gradients at and beside Sb. In our tests it moved some heavy elements' by next to nothing, and Bi's in Bi₂Se₃ by over half.", "The gradients are those of the magnetic state, whose order, uneven filling of the orbitals or slight distortion can give a site a gradient or an asymmetry that the structure's symmetry forbids. Where it makes a site's atoms differ, the largest is given. An NQR line leaves out the hyperfine field of that order, which would split it."], "caution": "Some of these results are doubtful; see the notes after them.", "structure": {"cell": {"a": 11.117, "b": 8.581, "c": 7.48}, "sites": [["Sc", "4c", 0.0037, 0.25, 0.0366], ["Sc", "4c", 0.2187, 0.25, 0.3309], ["Sc", "4c", 0.2904, 0.25, 0.8562], ["Sc", "8d", 0.0639, 0.0552, 0.6858], ["Ge", "4c", 0.4766, 0.25, 0.0887], ["Sb", "8d", 0.1735, 0.5109, 0.0672]], "relaxed_in": "r²SCAN", "starting_structure": "a guess, made by putting other elements into another crystal's structure, and relaxing or resizing it with learned potentials"}, "values": {"sites": {"Sc1": {"Vzz_1e21_V_per_m2": -2.81, "asymmetry": 0.63, "isotope": "45Sc", "quadrupole_coupling_size_MHz": 14.9, "highest_NQR_line_MHz": 3.07}, "Sc2": {"Vzz_1e21_V_per_m2": 1.66, "asymmetry": 0.88, "isotope": "45Sc", "quadrupole_coupling_size_MHz": 8.81, "highest_NQR_line_MHz": 1.73}, "Sc3": {"Vzz_1e21_V_per_m2": -4.1, "asymmetry": 0.27, "isotope": "45Sc", "quadrupole_coupling_size_MHz": 21.8, "highest_NQR_line_MHz": 4.64}, "Sc4": {"Vzz_1e21_V_per_m2": -3.44, "asymmetry": 0.64, "isotope": "45Sc", "quadrupole_coupling_size_MHz": 18.3, "highest_NQR_line_MHz": 3.76}, "Ge": {"Vzz_1e21_V_per_m2": 4.53, "asymmetry": 0.14, "isotope": "73Ge", "quadrupole_coupling_size_MHz": 21.5, "highest_NQR_line_MHz": 3.57}, "Sb": {"Vzz_1e21_V_per_m2": -4.48, "asymmetry": 0.91, "Vzz_axis": "at 35° to its shortest bond (to Sc)", "isotope": "121Sb", "quadrupole_coupling_size_MHz": 58.9, "highest_NQR_line_MHz": 15.8}}}, "ground_state": {"method": "r²SCAN", "program": "dft", "energy_above_hull_meV_per_atom": 0, "magnetic_order": "ferromagnetic", "kind_of_order_is_decided_in_this_method": false}, "notes_on_the_results": {"notes": ["By Löwdin's projections, Sb's p orbital along the axis of Vzz holds 1.36 electrons, and the two across it 1.35 each on average. These counts move charge from anions to cations, so they compare only between sites with like neighbours, and to about 0.03 electron. In our tests an imbalance of under 0.2 electron followed the gradient poorly.", "At Sc1, Sc2, Sc3, Sc4 and Ge, a coarser mesh of k-points may change the gradient by up to a quarter, or by 0.04 × 10²¹ V/m² where it is small.", "Where the asymmetry is near 1, Vzz's sign and axis say little.", "The remaining notes are on the crystal's structure and ground state.", "The magnetic order is undecided, since the lowest states are too close to rank with confidence. DFT often gives a metal weak moments that the real one lacks, so this one's may not be real."]}, "run_times": {"this_property": ["r²SCAN single point with electric field gradients, 2 runs (32 atoms, spin-polarised): 1.7 min (72 k-points) and 3.6 min (144 k-points) on 16 vCPUs (Intel Xeon).", "r²SCAN single point (32 atoms, 144 k-points, spin-polarised): 3.9 min on 16 vCPUs (Intel Xeon).", "Together these used 2.5 vCPU-hours."]}}